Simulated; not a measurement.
{"formula": "TiRhIrGa", "space_group": "F-43m", "property": "orbital make-up of the electronic states", "method": {"name": "r²SCAN, with Löwdin's projections of the states", "program": "our DFT code", "known_error": "In our tests on 61 crystals, our DFT code and VASP agreed within 0.05 eV on a centre and 1 point on a share nine times in ten, but another choice of orbitals often changes a share by 10 to 60% of itself, and typically moves a centre by 0.1 eV, or by 0.3 for an early metal's d and 0.7 for a metal's p."}, "notes": ["Our DFT code projects the states on free atoms' orbitals, made orthogonal by Löwdin's method, and our own script averages over energy, so counts and shares are approximate.", "A shell's centre is the mean energy of the middle 80% of its filled states, over all its element's atoms, and its marks are the means around their 10% and 90% points. Its count includes its share of the bonds, so a formally empty shell has one too.", "Energies are from the Fermi level, and states are counted down to −12 eV, or −17 for Ti 3d, Ga 4s and Ga 4p. A shell may have gaps between its marks, so its centre is a mean and needn't be a level. Weight in a distant band can pull a mark far out, and the centre too.", "Densities of states are of both spins, and are converged to about 5%, except beside narrow peaks and in dips. Those at the Fermi level are averaged over about 0.1 eV, so beside a steep edge they take in its tail.", "The rest of the states lies in shells that aren't named, such as most elements' outer s, or in no orbital, as between the atoms. Most metals' empty p shells aren't projected on, so their neighbours' counts and shares take in part of that weight.", "These states are calculated without spin–orbit coupling, which would split Ir 5d.", "The remaining notes are on the crystal's structure and ground state.", "The magnetic orders were compared without spin–orbit coupling, which is strong on Rh, and can change which is lowest.", "r²SCAN can give a metal moments that are too large, or that the real one lacks, and can choose the wrong order."], "structure": {"cell": {"a": 6.109}, "sites": [["Ti", "4a", 0, 0, 0], ["Rh", "4c", 0.25, 0.25, 0.25], ["Ir", "4d", 0.75, 0.75, 0.75], ["Ga", "4b", 0.5, 0.5, 0.5]], "relaxed_in": "r²SCAN", "starting_structure": "a calculated one from the Alexandria database"}, "values": {"filled_shells": {"Ti 3d": {"electrons_per_atom": 2.7, "centre_eV": -3.39, "lower_mark_eV": -6.0, "upper_mark_eV": -1.0}, "Rh 4d": {"electrons_per_atom": 8.3, "centre_eV": -3.55, "lower_mark_eV": -5.6, "upper_mark_eV": -1.8}, "Ir 5d": {"electrons_per_atom": 8.0, "centre_eV": -3.82, "lower_mark_eV": -5.7, "upper_mark_eV": -2.0}, "Ga 4s": {"electrons_per_atom": 1.2, "centre_eV": -8.24, "lower_mark_eV": -9.8, "upper_mark_eV": -2.8}, "Ga 4p": {"electrons_per_atom": 2.4, "centre_eV": -4.64, "lower_mark_eV": -6.9, "upper_mark_eV": -1.6}}, "states_at_the_fermi_level_per_eV_per_atom": 0.44, "mean_states_per_eV_per_atom_in_ranges_from_the_fermi_level": {"−1.5 to 0 eV": 0.22, "−0.3 to 0 eV": 0.39, "0 to 0.3 eV": 0.76, "0 to 1.5 eV": 1.09}, "shares_at_the_fermi_level_percent": {"Rh 4d": 31, "Ti 3d": 29, "Ir 5d": 24, "Ga 4p": 10, "Ga 4s": 1, "the rest": 5}, "states_at_the_fermi_level_per_eV_per_atom_of_its_element": {"Ti 3d": 0.51, "Rh 4d": 0.55, "Ir 5d": 0.42, "Ga 4s": 0.024, "Ga 4p": 0.17}}, "ground_state": {"method": "r²SCAN", "program": "our DFT code", "energy_above_hull_meV_per_atom": 57, "magnetic_order": "ferromagnetic"}, "notes_on_the_results": {"notes": ["Within 1.5 eV of the Fermi level the density of states, per eV and atom and averaged over about 0.1 eV, is highest (1.58) at the upper end of that range. Within 1.5 eV of the Fermi level it is lowest (0.065) at −0.95 eV.", "The remaining notes are on the crystal's structure and ground state.", "The crystal lies 57 meV per atom above another structure of this formula, one from OQMD in space group I-4m2."]}, "run_times": {"this_property": ["Our DFT code, r²SCAN single point with density of states (4 atoms, 10×10×10 k-mesh, 19×19×19 k-mesh for the density of states, spin-polarised): 46 s on 4 vCPUs (AMD EPYC)."]}}